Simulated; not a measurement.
{"formula": "Cu2CdSiSe2S2", "space_group": "C2", "property": "barrier to an ion's migration", "of": {"ion": "Cu", "charge": 1, "mechanism": "interstitial", "path": "the easiest"}, "method": {"name": "r²SCAN in a supercell, on paths from nudged elastic bands in the learned potential PET-MAD", "program": "The DFT code, with UPET 0.3.1 and ASE 3.30 for the paths", "known_error": "For insulators' own interstitials we have compared only four barriers with measurements, and plain r²SCAN was 0.2 to 0.4 eV too low for F in three fluorites, and 0.06 for Ag in AgBr."}, "notes": ["The barrier is the least energy, above the lowest form of one isolated interstitial, at which the hops that were found join into an endless path. The energy to make the interstitial, its binding to other defects, and zero-point motion are left out.", "The supercell has 48 atoms and repeats every 10.3 Å, with the crystal's lattice held. The interstitial is made by adding Cu⁺, against a uniform background charge, so no polaron goes with it.", "The potential's own figures, the hops' lengths and the size corrections come from structures that the learned potential PET-MAD relaxed and DFT didn't. The potential was trained on r²SCAN, and has no notion of charge.", "Each energy has its own size correction, for the strain between the defect and its periodic copies, which the potential finds in a cell of 288 atoms.", "The search follows a limited number of forms and hops, and can miss a lower path.", "Fixed settings of the search for hops, unless a run says otherwise: BFGS relaxes the defect's forms to 0.015 eV/Å or for 150 steps, whichever comes first. Each hop is first relaxed halfway along, in up to 5 of the roomiest ways past the atoms in between. Only hops that may bear on a barrier, and a few more, get a band, by one of those ways. Another way gets one only if its middle lies below that band's top, so a lower way can be missed. A band starts with 5 to 9 images between its ends, and has springs of 1 eV/Å² and the improved tangent. FIRE moves it to 0.3 eV/Å or for 25 steps, and then, with its top image climbing and looser limits for the others, to 0.04 eV/Å or for 80 steps. A band that passes a resting place is split there. A top image that hasn't settled is then moved on its own, by BFGS. A hop is given up if its ends relax to other places, if over 0.12 eV/Å is left on its top image, or if an atom jumps over 2.2 Å between images. In a larger cell BFGS relaxes each form and saddle to 0.01 eV/Å or for 110 steps, with a saddle kept from moving along its unstable mode, or along its band if none is found. It counts as lost there if its fastest atom's distance to one of its 4 nearest neighbours changes by over 0.3 Å. Any band still running 120 minutes into the search is stopped, and so is any relaxation at 180 minutes.", "Fixed settings of the denser bands in PET-MAD: up to 12 hops that still have no saddle, and may decide the easiest path or the barrier that was asked for, get such bands from two starts, and keep the lower. Those have 7 to 35 images between their ends, whatever number the run has set, and springs of 5 eV/Å². FIRE moves them whole for up to 250 steps, and only then do their top images climb, by BFGS. They are given up 220 minutes into the search, and in this potential the search's other two limits on time are 180 minutes longer than usual.", "Fixed settings of DFT's correction of a hop: it takes up to 10 quasi-Newton steps, which start from the potential's force constants and move no atom over 0.2 Å. They end once the next is predicted to change the energy by under 0.02 eV, or 0.06 after the last that is allowed, and that change is added. A saddle whose first forces reach 0.15 eV/Å (rms) is also tested by a step off it, if any step is left.", "The remaining notes are on the crystal's structure and ground state.", "r²SCAN puts Cu's and Ag's filled d levels too high, so such a compound's gap is typically 0.6 to 1.1 eV too narrow, and can close."], "structure": {"cell": {"a": 11.878, "b": 5.59, "c": 5.598, "beta": 117.18}, "sites": [["Cu", "4c", 0.2504, 0, 0.2791], ["Cd", "2a", 0, 0.4972, 0], ["Si", "2b", 0, 0.018, 0.5], ["Se", "4c", 0.1342, 0.7866, 0.8546], ["S", "4c", 0.1269, 0.2277, 0.4059]], "relaxed_in": "r²SCAN", "starting_structure": "a calculated one from the Open Quantum Materials Database"}, "values": {"barrier_eV": 0.27, "path_crosses_the_crystal": "along [101]", "hops_calculated_in_DFT": [{"between": "form A and form B", "atoms_move_by_Å": [2.65, 2.64], "saddle_above_the_lowest_form_eV": 0.27}], "energy_above_the_lowest_form_eV": {"form A": 0.0, "form B": 0.0}, "neighbours_of_the_ion_that_moves_farthest": {"at_the_limiting_saddle": "1 S at 2.14 Å and 1 Se at 2.27 Å", "nearest_other_atom_there": "Cu at 2.40 Å", "nearest_S_there_had_they_not_moved": "1.89 Å", "nearest_S_when_it_is_on_its_lattice_site": "2 at 2.28 Å"}, "size_correction_in_the_barrier_eV": -0.02, "by_the_learned_potential_alone": {"barrier_eV": 0.32, "energies_along_the_limiting_hop_without_size_correction_eV": [0.0, 0.22, 0.34, 0.34, 0.34, 0.2, 0.02], "limiting_hop_bows_by_Å": 0.3}}, "ground_state": {"method": "r²SCAN", "program": "dft", "energy_above_hull_meV_per_atom": 12, "magnetic_order": "none"}, "notes_on_the_results": {"notes": ["As the potential relaxes it, without DFT, the interstitial can rest in several forms. Form A is at (0.50, 0.01, 0.50), with 2 S at 2.44 Å, 2 Se at 2.50 Å and 2 Cu at 2.59 Å. Form B, which is 0.03 eV higher, is at (0.50, 0.51, 0.00), with 2 S at 2.42 Å, 2 Se at 2.51 Å and 2 Cu at 2.59 Å. Form C, which is 0.42 eV higher, is a pair of Cu atoms 2.44 Å apart, in place of one on a site of Cu. Form D, which is 0.45 eV higher, is at (0.19, 0.87, 0.48), with 2 S at 2.23 to 2.26 Å, 1 Se at 2.54 Å, 1 Si at 2.63 Å and 2 Cu at 2.41 to 2.45 Å.", "For the lowest interstitial and the other form, DFT's energy is that of a structure which the potential relaxed and DFT didn't, since DFT's forces on it were already small.", "On the potential's interstitial and saddle, r²SCAN found forces of 0.05 eV/Å (rms). Relaxing the saddle in r²SCAN moved atoms by up to 0.11 Å. That took 1 step for the saddle.", "Of 31 candidate hops, the potential has a finished band for 28. With no correction for the cell's size, it has the limiting hop's top at 0.34 eV. The lowest hops that this calculation left to the potential are one from form B to form D, of 2.73 Å, with its top at 0.46 eV; one from form A to form D, in which 2 atoms move together, by 2.65 and 1.73 Å, at 0.47 eV; one from form A to form B, of 3.93 Å along ⟨011⟩, at 0.48 eV. Those with no finished band include one from form D to form D, of 3.08 Å, whose roughly relaxed middle lies at 0.58 eV.", "Joining hops into one network in all three directions takes 0.31 eV, by a calculation that rests partly on structures which only the potential relaxed.", "In the supercell the potential has 0.34 eV for the saddle that limits its own easiest path, and on the same structures, with no atom moved, a second potential, PET-OMat, has 0.30 eV."]}, "run_times": {"this_property": ["The learned potential PET-MAD, relaxations and nudged elastic bands for an interstitial's hops, then single points of the smaller cell in PET-OMat (49 atoms, at least 28 paths, minima and saddles relaxed again with 289 atoms): 43 min on 16 vCPUs (AMD EPYC).", "The learned potential PET-MAD, finite-difference Hessian to precondition DFT's steps, 3 runs (49 atoms): 34 to 35 s each on 4 vCPUs (AMD EPYC), summing to 1.7 min.", "r²SCAN single point, 4 runs (49 atoms, 1 k-point, charged cell): 18 to 28 s each on 4 vCPUs (AMD EPYC), summing to 85 s.", "Together these used 12 vCPU-hours."]}}